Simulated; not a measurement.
{"formula": "Cu2B2SeS3", "space_group": "C2", "property": "point defect", "of": {"defect": "Se vacancy"}, "method": {"name": "HSE06 supercell at one k-point, with the atoms held where r²SCAN left them after a search in PBEsol, and corrected for its size", "program": "VASP 6.6.1, with our DFT code for the band gap and the permittivities, and pydefect 0.10.1 for the correction", "known_error": "Seven anion vacancies' levels were 0.5 eV from measured ones on average."}, "notes": ["Charges from +2 to −2 were calculated, in a supercell of 64 atoms whose images lie 10.2 Å apart. There, at one mean-value k-point, away from Γ, VASP relaxed 14 defect structures with PBEsol, and then, with r²SCAN, the best at each charge that the defect held. A relaxation stops, often at its first step in the second functional, once it is predicted to gain under 4 meV more in the first or 8 meV in the second, and that gain is counted. One that runs out of steps may have up to 50 meV left. The size correction (after Kumagai and Oba) uses a static permittivity of 9.2 to 9.5 by axis.", "The remaining notes are on the crystal's structure and ground state.", "r²SCAN puts Cu's and Ag's filled d levels too high, so such a compound's gap is typically 0.6 to 1.1 eV too narrow, and can close."], "caution": "Some of these results are doubtful; see the notes after them.", "structure": {"cell": {"a": 10.436, "b": 5.014, "c": 5.116, "beta": 118.37}, "sites": [["Cu", "4c", 0.1335, 0, 0.8728], ["B", "4c", 0.1283, 0.5226, 0.3879], ["Se", "2a", 0, 0.3104, 0], ["S", "2b", 0, 0.7168, 0.5], ["S", "4c", 0.2499, 0.7674, 0.3059]], "relaxed_in": "r²SCAN", "starting_structure": "a calculated one from the Open Quantum Materials Database"}, "values": {"host_band_gap_eV": 2.57, "stable_charges": [2, 0, -1, -2], "transition_levels": [{"charges": "+2/0", "above_valence_band_eV": 0.66, "below_conduction_band_eV": 1.91}, {"charges": "0/-1", "above_valence_band_eV": 1.2, "below_conduction_band_eV": 1.37}, {"charges": "-1/-2", "above_valence_band_eV": 1.95, "below_conduction_band_eV": 0.62}]}, "ground_state": {"method": "r²SCAN", "program": "our DFT code", "energy_above_hull_meV_per_atom": 21, "magnetic_order": "none"}, "notes_on_the_results": {"notes": ["VASP then ran HSE06 on five of the defect's structures and on the perfect cell, with the atoms held. Those are the states that were stable in r²SCAN or might become so, and the hybrid hasn't tested any other charge. The valence-band top is the perfect cell's highest level, moved by r²SCAN's step from its k-point to the true top, and the gap of 2.6 eV is HSE06's by our DFT code.", "As the Fermi level rises through the gap, the defect's charge goes from +2 to 0, then −1, then −2. (+2/0) lies 0.66 eV above the valence-band top and 1.91 eV below the conduction-band bottom. It takes more than one electron at once (negative U), and there the charge +1 lies 0.29 eV higher. (0/−1) lies 1.20 eV above the valence-band top and 1.37 eV below the conduction-band bottom. (−1/−2) lies 1.95 eV above the valence-band top and 0.62 eV below the conduction-band bottom.", "Counting from the valence-band top, the study from r²SCAN's energies, in the same gap, has (+2/0) at 0.52 eV; (0/−1) at 1.37 eV; (−1/−2) at 2.01 eV.", "At a charge of +2, its 2 nearest B (at first 2.08 Å away) move about 0.6 Å outwards, and its 2 nearest Cu (at first 2.38 Å away) move about 0.3 Å outwards. At a charge of 0, one Cu atom nearby moves 2.2 Å, into the empty site, and then has 2 B at 2.11 Å and 1 Cu at 2.53 Å. At a charge of −1, with one unpaired electron and 69% of the atoms' spin on one Cu and two B, one Cu atom nearby moves 2.4 Å, into the empty site, and then has 2 B at 2.04 Å and 1 Cu at 2.50 Å. At a charge of −2, one Cu atom nearby moves 2.6 Å, into the empty site, and then has 2 B at 1.97 Å and 1 Cu at 2.45 Å.", "At a charge of 0, −1 and −2 it has in effect become Cu on Se's site beside a vacancy of Cu. No barrier to that change was calculated, so a plain vacancy may persist, with other levels. Only the nearest neighbours are listed, so longer bonds may be left out.", "HSE06 often makes so wide a gap too narrow, by a few tenths of an eV or, in the widest, by over 2 eV, so levels may lie further from one edge or both than is given, and one just inside the true gap may be missed."]}, "run_times": {"this_property": ["Our DFT code, r²SCAN single point (8 atoms, 75 k-points): 9 s on 4 vCPUs (AMD EPYC).", "Our DFT code, HSE06 single point with band energies (8 atoms, 75 k-points, bands at 3 k-points): 45 s on 16 vCPUs (AMD EPYC).", "Our DFT code, r²SCAN single point with band energies (8 atoms, 180 k-points, bands at 4 k-points): 15 s on 4 vCPUs (AMD EPYC).", "Our DFT code, r²SCAN DFPT Γ-point phonons, permittivity and Born charges with their ground state (8 atoms, 128 k-points, further k-points of its own for the field's response): 28 s on 16 vCPUs (AMD EPYC).", "pydefect, finite-size charge corrections, 19 runs: 2 to 3 s each on 4 vCPUs, summing to 47 s.", "Its runs, timed or not, include those on the perfect crystal, and the semilocal search for the defect's structures."]}}